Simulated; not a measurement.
{"formula": "Cs6I3Br2F", "space_group": "C2/m", "property": "relaxed structure and formation energy", "method": {"name": "r²SCAN+rVV10", "program": "dft"}, "notes": ["A learned potential took the relaxation's first steps, and DFT finished it. No distortion of lower symmetry was looked for, except any that an order of spins or orbitals brings, so the crystal may be unstable against one.", "The values with spin–orbit coupling rest on a further run, with no atom moved. All the others leave it out.", "The hull is built from a list of measured and predicted phases of these elements, in the same method. Most of those were relaxed by a learned potential and then loosely by DFT, which in a few left the potential's cell as it was.", "A label such as Cs1 counts that element's sites, in the structure's order.", "The formation energy is relative to bcc Cs, solid I₂, solid Br₂ and F₂ molecules.", "Our list of phases has no other structure of this formula, so none was compared.", "The gap of a halide in r²SCAN+rVV10 is typically 25 to 35% too narrow, by our tests.", "With spin–orbit coupling a gap in r²SCAN+rVV10 is usually too narrow, so it needn't be nearer the real one than the gap without."], "structure": {"cell": {"a": 8.826, "b": 15.203, "c": 8.838, "beta": 109.48}, "sites": [["Cs", "4i", 0.275, 0, 0.7237], ["Cs", "8j", 0.2163, 0.3511, 0.7072], ["I", "2a", 0, 0, 0], ["I", "4g", 0, 0.3177, 0], ["Br", "4h", 0, 0.163, 0.5], ["F", "2d", 0, 0.5, 0.5]], "relaxed_in": "r²SCAN+rVV10", "before_relaxation": {"source": "a calculated one from the Alexandria database", "space_group": "C2/m", "cell": {"a": 9.038, "b": 15.557, "c": 9.164, "beta": 109.29}, "sites": [["Cs", "4i", 0.2673, 0, 0.7255], ["Cs", "8j", 0.2226, 0.3482, 0.715], ["I", "2a", 0, 0, 0], ["I", "4g", 0, 0.3235, 0], ["Br", "4h", 0, 0.1646, 0.5], ["F", "2d", 0, 0.5, 0.5]]}}, "values": {"formation_energy_eV_per_atom": -2.0, "energy_above_hull_meV_per_atom": 74, "cohesive_energy_eV_per_atom": 3.07, "band_gap_eV": 4.27, "gap_is_direct": true, "least_direct_gap_eV": 4.27, "density_g_per_cm3": 4.03, "volume_Å3_per_atom": 46.58, "magnetic_order": "none", "formation_energy_with_spin_orbit_eV_per_atom": -1.993, "band_gap_with_spin_orbit_eV": 3.99, "least_direct_gap_with_spin_orbit_eV": 3.99, "dimensions_of_bonding": 3, "is_polar": false, "nearest_neighbours_Å": {"Cs–F": 3.13, "Cs–Br": 3.57, "Cs–I": 3.71}, "neighbours": {"Cs1": "1 F at 3.24 Å, 2 Br at 3.57 Å and 3 I (2 at 3.79 and 1 at 3.98 Å) [CsFBr₂I₃ octahedron, angles 84 to 96°]", "Cs2": "1 F at 3.13 Å, 2 Br at 3.57 and 3.58 Å and 3 I (1 at 3.71, 1 at 3.73 and 1 at 3.90 Å) [CsFBr₂I₃ octahedron, angles 79 to 99°]", "I1": "6 Cs (4 at 3.71 and 2 at 3.98 Å)", "I2": "6 Cs (2 at 3.73, 2 at 3.79 and 2 at 3.90 Å)", "Br": "6 Cs (4 at 3.57 and 2 at 3.58 Å)", "F": "6 Cs (4 at 3.13 and 2 at 3.24 Å)"}, "lowest_mixture_of_other_formulas": [{"formula": "CsI", "space_group": "Pm-3m", "share_of_atoms": 0.5, "formation_energy_eV_per_atom": -1.802, "structure_is_from": "the Materials Project"}, {"formula": "CsBr", "space_group": "Pm-3m", "share_of_atoms": 0.333, "formation_energy_eV_per_atom": -2.06, "structure_is_from": "the Materials Project"}, {"formula": "CsF", "space_group": "Fm-3m", "share_of_atoms": 0.167, "formation_energy_eV_per_atom": -2.919, "structure_is_from": "the Materials Project"}], "energy_above_that_mixture_meV_per_atom": 74}, "notes_on_the_results": {"notes": ["No moments survive from a start with parallel spins.", "The band gap is direct, at Γ."], "on_the_method": {"known_error": "On compounds with a large volume per atom in our tests, it missed measured formation enthalpies by 0.06 eV per atom and volumes by 1.7% on average. Its competing phases and elements may have used any of our builds. Put on one zero, their energies agreed within 0.13 meV per atom in nine of ten, but about one magnetic run in fifty ended in another state."}}, "run_times": {"relaxation_and_ground_state": ["The learned potential PET-MAD, first guess at the structure, which DFT may not use (12 atoms): 11 s on 4 vCPUs (AMD EPYC).", "r²SCAN+rVV10 single point (12 atoms, 3×3×3 k-mesh, spin-polarised): 5 s on 16 vCPUs (AMD EPYC).", "r²SCAN+rVV10 single point (12 atoms, 16 k-points): 12 s on 4 vCPUs (Intel Xeon).", "r²SCAN+rVV10 relaxation, 2 runs (12 atoms): 7 s (84 k-points, 2 steps) and 18 s (3×3×3 k-mesh, 6 steps) on 16 vCPUs.", "r²SCAN+rVV10 single point with band energies (12 atoms, 3×3×3 k-mesh, bands at 51 k-points): 16 s on 16 vCPUs (Intel Xeon).", "r²SCAN+rVV10 single point with band energies (12 atoms, 3×3×3 k-mesh, bands at 5 k-points): 18 s on 4 vCPUs (Intel Xeon).", "r²SCAN+rVV10+SOC single point with band energies, 2 runs (12 atoms, 16 k-points): 25 s (bands at 9 k-points) and 39 s (with a search for the band edges over many further k-points) on 16 vCPUs.", "Together these used 32 vCPU-minutes."]}}